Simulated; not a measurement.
{"material": "amorphous SiO₂/largely crystalline HfO₂ with an oxide layer of 50% La and 50% Na, at 10.9×10¹⁴ cations/cm²", "family": "thinner and thicker dipole layers between amorphous silica and largely crystalline hafnia", "design": {"dopant": "Na", "codopant": "La", "share": 50, "cations": 12}, "added_cations_1e14_per_cm2": {"La": 5.44, "Na": 5.44}, "method": "Learned potentials made this structure. NEP89 quenched the two films, and PET-MAD relaxed them, and then, with every mass set to 25 u, melted the middle of the stack at 5000 K, held it at 3200 K for 4.5 ps, cooled it to 1400 K in 9 ps and then to 100 K, and relaxed it. r²SCAN at 500 eV (PAW, Γ point, dipole correction) then relaxed it for up to 12 steps, towards 0.12 eV/Å. Atoms tagged 0 stayed where the potentials put them, and those tagged 2 moved as one body. The undoped stacks' and crystalline oxides' values were calculated beforehand in the DFT code, with the same PAW files. A threshold shift is the vacuum step of a blank, which is the same stack with a layer of HfO₂, less this stack's. The blank's layer has as many cations as this one. What HSE06 adds to the blank is taken from a blank with eight. No cell was tested for whether bonds still join the silica to the hafnia.", "check_against_measurements": "At this dose the method failed its check. With La, Al and Y, mean shifts from the blank were 0.37 V off, where predicting no shift gives 0.29, though the three came out in the measured order. From the stack with no layer, which wasn't the check's zero, they were 0.20 V off. The measured values were interpolated or scaled from other doses, and the other elements and quantities are unchecked at this one. Measured with La alone, in other stacks: −55 mV for each 10¹⁴/cm² (Suarez-Segovia et al., IEEE Electron Device Letters), and −0.35 V from a cap of unknown dose (Sato et al., VLSI Symposium 2008). No measured shift was compared for Na.", "limits": "There is no silicon channel, gate metal or fixed charge, and the layer was put at the interface by hand. The potentials have no explicit long-range electrostatics. PET-MAD's energies favour large dipoles more than r²SCAN's do, so it probably exaggerates differences between layers. The slab's free faces can set its gap. The melt's height is fixed by an assumed volume for each oxide, which the added thickness mostly repeats.", "note": "This is one small glass. Its step scatters from glass to glass by 0.6 to 1.2 V, depending on the layer, so only the mean of many is a prediction. A state's shares are as the DFT code divides it among the atoms, and another division would give other shares.", "zero_of_the_shifts": "The blank only adds HfO₂ to HfO₂, which should shift nothing, yet its vacuum step lies 0.41 ± 0.05 V from that of the stack with no layer, for an unknown cause. So the zero of these shifts is unsure by about that much, and those from the blank were mostly more negative than the measured ones.", "threshold_shift_of_all_cells_V": {"mean": -1.613, "standard_error": 0.081, "cells": 126, "mean_from_the_stack_with_no_layer": -1.198}, "r2SCAN": {"vacuum_step_hafnia_less_silica_eV": 1.473, "slab_gap_eV": 2.858, "highest_filled_state_shares": {"Si": 0.0, "O": 0.95, "Hf": 0.04, "La": 0.0, "Na": 0.0}, "lowest_empty_state_shares": {"Si": 0.27, "O": 0.68, "Hf": 0.0, "La": 0.0, "Na": 0.05}, "threshold_shift_V": -2.926, "largest_force_left_eV_per_angstrom": 0.085, "dopants": {"La": {"effective_coordination_number": 5.39, "oxygen_bond_angstrom": 2.418, "share_of_its_oxygens_on_Si": 0.4, "share_of_its_oxygens_on_Hf": 0.52}, "Na": {"effective_coordination_number": 3.98, "oxygen_bond_angstrom": 2.347, "share_of_its_oxygens_on_Si": 0.72, "share_of_its_oxygens_on_Hf": 0.28}}, "Si_O_Si_bridges": 42, "oxygens_on_one_Si": 12, "O_O_bonds": 0}, "structure_from_the_learned_potentials": {"cell_angstrom": [10.5, 10.5, 30.0], "elements": "Si O O O O Si O Si O O O O O O O O Si O O O O Si Si O Si Si Si Si O O O O O O O O O Si O O O Si Si O O O Si O Si Si Si Si O O Si O O O O O O O Si Si O O Si Si O Si O O O O O O O Hf O O O O O O Hf Hf Hf Hf Hf Hf Hf O O Hf Hf Hf Hf Hf Hf Hf Hf Hf Hf O O O O O Hf O O O Hf O O Hf O O O O O O O O O O O O O Hf O O Hf O O O O O Hf O O O O O O La Na La La O Na La Na Na O O O O O O Na Na O La O O O La", "tags": "000001100110010111111111100010001000000110111110011101001001010011111110221112121112121112222121111112212212211121221112221222122211222211122112111111111111111111111111", "positions_angstrom": [[9.438, 1.567, 7.42], [3.667, 6.087, 7.579], [10.252, 8.343, 5.799], [7.912, 2.169, 7.573], [0.241, 3.894, 8.701], [1.348, 6.228, 12.047], [7.537, 1.541, 14.531], [0.986, 3.529, 7.328], [6.335, 0.138, 7.334], [7.455, 5.871, 10.921], [4.041, 2.376, 11.26], [3.45, 8.221, 9.103], [4.907, 9.695, 5.443], [1.524, 1.93, 10.87], [9.073, 8.654, 8.299], [0.646, 3.032, 15.205], [4.686, 2.785, 15.677], [6.278, 1.217, 12.052], [0.874, 5.46, 10.606], [3.12, 10.434, 11.957], [8.505, 6.844, 14.648], [6.27, 6.936, 10.655], [6.191, 1.096, 13.724], [2.761, 5.614, 12.388], [10.06, 4.889, 9.793], [6.342, 1.71, 7.69], [2.511, 9.424, 8.513], [1.383, 8.343, 6.003], [0.032, 6.025, 12.98], [2.467, 2.821, 7.45], [5.47, 8.047, 7.383], [5.261, 2.635, 6.873], [7.536, 4.265, 13.051], [9.355, 0.16, 6.639], [1.267, 4.969, 6.654], [10.402, 2.577, 6.564], [9.43, 6.233, 9.039], [3.481, 10.419, 5.854], [10.253, 1.352, 8.814], [1.653, 10.191, 9.553], [5.225, 6.345, 9.529], [2.72, 5.62, 6.333], [2.787, 1.441, 11.976], [9.076, 4.001, 10.72], [5.849, 1.682, 9.285], [5.538, 7.288, 11.987], [1.787, 1.923, 14.991], [7.583, 8.795, 6.054], [6.082, 9.27, 6.519], [5.629, 2.124, 10.857], [0.009, 8.836, 11.823], [8.7, 7.661, 9.503], [2.229, 6.995, 5.569], [10.009, 8.634, 13.34], [9.071, 9.065, 6.71], [2.196, 9.582, 5.284], [0.595, 7.112, 15.253], [1.453, 8.596, 7.609], [3.56, 4.339, 5.666], [7.141, 7.991, 9.753], [3.37, 10.364, 7.495], [9.519, 8.059, 10.807], [4.518, 7.212, 8.392], [3.714, 2.834, 6.353], [10.426, 10.394, 11.315], [4.847, 4.393, 15.643], [9.977, 7.122, 14.1], [7.642, 4.365, 11.49], [2.306, 2.059, 13.406], [0.626, 0.797, 10.13], [6.342, 3.589, 10.855], [3.457, 1.497, 5.423], [0.276, 10.024, 22.689], [3.78, 2.25, 22.898], [3.875, 9.038, 19.171], [10.453, 3.872, 18.92], [5.603, 8.888, 21.047], [7.279, 0.778, 24.278], [5.514, 3.611, 21.046], [7.274, 10.024, 22.691], [3.962, 1.154, 18.84], [5.484, 6.136, 20.811], [2.053, 3.71, 20.97], [5.526, 7.184, 24.709], [7.241, 5.009, 20.596], [3.778, 0.776, 24.277], [8.994, 2.382, 19.239], [7.284, 10.244, 20.572], [2.174, 7.869, 19.311], [2.027, 8.615, 23.174], [9.027, 3.368, 23.194], [9.025, 4.742, 24.663], [2.028, 1.928, 24.713], [8.86, 7.622, 19.298], [5.527, 8.614, 23.174], [0.25, 10.363, 20.514], [5.552, 2.359, 19.31], [7.612, 1.242, 16.579], [5.543, 7.64, 19.318], [3.764, 5.009, 20.504], [3.759, 10.441, 20.591], [7.276, 6.034, 24.288], [3.776, 6.035, 24.288], [2.186, 8.199, 17.306], [9.026, 7.183, 24.709], [5.525, 9.989, 24.641], [8.969, 0.939, 20.75], [2.025, 4.742, 24.662], [5.528, 3.366, 23.194], [5.694, 2.142, 16.804], [7.198, 6.359, 19.024], [5.593, 0.957, 20.795], [0.276, 6.034, 24.287], [4.819, 7.011, 14.615], [3.775, 4.774, 22.709], [0.278, 0.778, 24.277], [7.272, 1.112, 18.743], [2.06, 8.939, 21.048], [9.598, 7.013, 17.59], [0.276, 4.776, 22.707], [5.526, 4.743, 24.662], [7.277, 4.776, 22.708], [9.149, 6.114, 20.615], [0.277, 2.253, 22.898], [9.03, 9.987, 24.642], [2.026, 7.184, 24.707], [1.988, 0.921, 20.557], [3.777, 7.498, 22.892], [0.276, 7.497, 22.89], [9.027, 8.613, 23.174], [0.253, 8.828, 19.121], [8.994, 3.586, 21.051], [2.029, 3.367, 23.194], [9.028, 1.926, 24.716], [7.276, 7.497, 22.891], [7.279, 2.252, 22.899], [3.774, 6.497, 18.999], [7.226, 3.664, 19.087], [0.271, 4.849, 20.654], [5.53, 1.927, 24.716], [2.028, 9.989, 24.642], [4.118, 3.814, 18.928], [8.985, 8.902, 21.037], [3.772, 10.023, 22.689], [5.085, 2.26, 14.165], [10.402, 4.923, 16.628], [4.229, 8.864, 12.95], [6.751, 8.256, 15.438], [3.48, 6.367, 16.522], [1.424, 0.445, 15.547], [9.231, 2.919, 13.914], [2.057, 2.537, 18.564], [6.595, 4.905, 17.283], [1.125, 7.274, 9.35], [3.149, 2.294, 15.962], [0.05, 1.086, 18.782], [5.781, 10.131, 14.252], [5.485, 7.6, 17.227], [1.365, 7.872, 11.658], [1.926, 4.803, 17.247], [2.738, 4.046, 10.461], [3.65, 10.116, 17.073], [8.831, 2.647, 17.074], [0.181, 9.154, 16.595], [1.727, 6.187, 20.359], [8.323, 9.915, 16.386], [7.271, 8.906, 19.047], [5.075, 5.296, 13.344]]}, "structure_after_r2SCAN": {"cell_angstrom": [10.5, 10.5, 30.0], "elements": "Si O O O O Si O Si O O O O O O O O Si O O O O Si Si O Si Si Si Si O O O O O O O O O Si O O O Si Si O O O Si O Si Si Si Si O O Si O O O O O O O Si Si O O Si Si O Si O O O O O O O Hf O O O O O O Hf Hf Hf Hf Hf Hf Hf O O Hf Hf Hf Hf Hf Hf Hf Hf Hf Hf O O O O O Hf O O O Hf O O Hf O O O O O O O O O O O O O Hf O O Hf O O O O O Hf O O O O O O La Na La La O Na La Na Na O O O O O O Na Na O La O O O La", "tags": "000001100110010111111111100010001000000110111110011101001001010011111110221112121112121112222121111112212212211121221112221222122211222211122112111111111111111111111111", "positions_angstrom": [[9.438, 1.567, 7.42], [3.667, 6.087, 7.579], [10.252, 8.343, 5.799], [7.912, 2.169, 7.573], [0.241, 3.894, 8.701], [1.288, 6.332, 12.068], [7.564, 1.815, 14.456], [0.986, 3.529, 7.328], [6.335, 0.138, 7.334], [7.467, 6.001, 10.893], [4.049, 2.453, 11.156], [3.45, 8.221, 9.103], [4.907, 9.695, 5.443], [1.542, 1.993, 10.786], [9.073, 8.654, 8.299], [0.706, 3.4, 15.023], [4.714, 3.099, 15.57], [6.318, 1.39, 12.013], [0.852, 5.509, 10.626], [3.082, 10.537, 11.93], [8.504, 6.993, 14.694], [6.262, 7.041, 10.601], [6.21, 1.379, 13.688], [2.711, 5.747, 12.412], [10.068, 4.901, 9.797], [6.342, 1.71, 7.69], [2.511, 9.424, 8.513], [1.383, 8.343, 6.003], [-0.062, 6.154, 12.954], [2.467, 2.821, 7.45], [5.47, 8.047, 7.383], [5.261, 2.635, 6.873], [7.488, 4.428, 13.004], [9.355, 0.16, 6.639], [1.267, 4.969, 6.654], [10.402, 2.577, 6.564], [9.43, 6.233, 9.039], [3.481, 10.419, 5.854], [10.253, 1.352, 8.814], [1.643, 10.194, 9.537], [5.244, 6.347, 9.508], [2.72, 5.62, 6.333], [2.803, 1.554, 11.912], [9.045, 4.054, 10.707], [5.874, 1.716, 9.27], [5.508, 7.496, 11.877], [1.812, 2.258, 14.856], [7.583, 8.795, 6.054], [6.082, 9.27, 6.519], [5.642, 2.246, 10.811], [-0.047, 8.924, 11.79], [8.678, 7.656, 9.494], [2.229, 6.995, 5.569], [9.894, 8.78, 13.287], [9.071, 9.065, 6.71], [2.196, 9.582, 5.284], [0.64, 7.365, 15.124], [1.453, 8.596, 7.609], [3.56, 4.339, 5.666], [7.123, 8.056, 9.66], [3.37, 10.364, 7.495], [9.484, 8.117, 10.779], [4.518, 7.212, 8.392], [3.714, 2.834, 6.353], [10.396, 10.471, 11.277], [4.859, 4.709, 15.564], [9.938, 7.289, 14.069], [7.615, 4.477, 11.448], [2.349, 2.317, 13.265], [0.644, 0.833, 10.112], [6.334, 3.721, 10.756], [3.457, 1.497, 5.423], [0.316, 10.615, 22.551], [3.82, 2.841, 22.76], [3.918, 9.584, 19.01], [10.467, 4.408, 18.797], [5.624, 9.464, 20.909], [7.319, 1.369, 24.14], [5.547, 4.178, 20.903], [7.315, 10.614, 22.553], [4.011, 1.698, 18.723], [5.537, 6.696, 20.693], [2.104, 4.295, 20.812], [5.567, 7.775, 24.571], [7.29, 5.553, 20.457], [3.818, 1.367, 24.139], [9.033, 2.916, 19.138], [7.328, 10.79, 20.444], [2.202, 8.43, 19.174], [2.067, 9.206, 23.036], [9.068, 3.959, 23.056], [9.066, 5.333, 24.525], [2.069, 2.519, 24.575], [8.904, 8.161, 19.171], [5.568, 9.205, 23.036], [0.292, 10.913, 20.377], [5.595, 2.896, 19.189], [7.674, 1.642, 16.53], [5.576, 8.177, 19.221], [3.831, 5.54, 20.376], [3.812, 10.983, 20.452], [7.317, 6.625, 24.15], [3.817, 6.626, 24.15], [2.244, 8.641, 17.148], [9.067, 7.774, 24.571], [5.566, 10.58, 24.503], [9.008, 1.501, 20.644], [2.065, 5.333, 24.524], [5.568, 3.957, 23.056], [5.731, 2.464, 16.671], [7.242, 6.894, 18.899], [5.645, 1.522, 20.678], [0.317, 6.625, 24.149], [4.894, 7.307, 14.542], [3.815, 5.365, 22.57], [0.318, 1.369, 24.139], [7.331, 1.616, 18.64], [2.098, 9.504, 20.9], [9.654, 7.472, 17.486], [0.316, 5.367, 22.569], [5.567, 5.334, 24.524], [7.318, 5.367, 22.57], [9.179, 6.675, 20.496], [0.318, 2.844, 22.76], [9.07, 10.578, 24.504], [2.066, 7.775, 24.569], [2.034, 1.47, 20.439], [3.818, 8.089, 22.754], [0.316, 8.088, 22.752], [9.068, 9.204, 23.036], [0.292, 9.382, 18.944], [9.02, 4.149, 20.912], [2.069, 3.958, 23.056], [9.068, 2.517, 24.578], [7.317, 8.088, 22.753], [7.319, 2.843, 22.761], [3.79, 7.037, 18.917], [7.269, 4.189, 18.936], [0.296, 5.416, 20.526], [5.57, 2.518, 24.578], [2.068, 10.58, 24.504], [4.207, 4.379, 18.771], [9.042, 9.466, 20.884], [3.813, 10.614, 22.551], [5.121, 2.586, 14.049], [10.387, 5.295, 16.536], [4.293, 9.072, 12.965], [6.816, 8.622, 15.421], [3.493, 6.751, 16.478], [1.428, 0.783, 15.37], [9.222, 3.234, 13.94], [2.102, 3.066, 18.494], [6.601, 5.438, 17.174], [1.061, 7.339, 9.384], [3.179, 2.598, 15.822], [0.092, 1.648, 18.678], [5.744, 10.44, 14.233], [5.526, 8.03, 17.126], [1.306, 7.962, 11.643], [1.96, 5.171, 17.082], [2.698, 4.154, 10.676], [3.672, 10.635, 16.914], [8.862, 3.11, 16.907], [0.222, 9.497, 16.412], [1.678, 6.772, 20.174], [8.382, 10.306, 16.308], [7.3, 9.432, 18.925], [5.093, 5.564, 13.34]]}, "run_times": ["melt and quench of 2 cells with the learned potential PET-MAD, 64 runs (168 atoms): 3,001 to 10,819 s each on 4 vCPUs (AMD EPYC, Intel Xeon).", "r²SCAN relaxation, 126 runs (168 atoms): 140 to 1,086 s each on 16 vCPUs (AMD EPYC, Intel Xeon).", "HSE06 single point, 4 runs (168 atoms): 629 to 934 s each on 16 vCPUs (AMD EPYC, Intel Xeon)."]}